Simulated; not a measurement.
{"material": "amorphous Ti₇₈Ba₂₂ oxide", "family": "optical oxide films and glasses", "design": {"base": "Ti", "second": "Ba", "second_percent": 22, "third": null, "third_percent": 0, "fourth": null, "fourth_percent": 0}, "nominal_atomic_percent": {"Ba": 7.91, "O": 64.03, "Ti": 28.06}, "method": "One cell of this glass, which learned potentials quenched from the melt and DFT then relaxed. One cell's values scatter about the glass's. Springs kept the hot anions from pairing. So fast a quench leaves more disorder than a real glass has, and the composition may really crystallise or unmix. VASP then calculated the cells in r²SCAN+rVV10 at one k-point, without spin. A cell counts as relaxed if no force is over 0.15 eV/Å. A learned potential proposes how the ions follow a strain or a field, and directions in which it slides are pinned. That can leave one cell's modulus a fifth too high. The moduli are Voigt's averages, an upper bound. Neighbours are counted within 1.32 times the cation's usual distance to its three nearest anions, and their means are over the cations. The mean bond length averages each kind of bond's median. The formation energy is from the elements' crystals and molecules, whose runs had their own cutoff and k-meshes, with no correction. The electrons' responses are plain r²SCAN's. The spectrum is of independent electrons on a finer mesh, with the empty bands raised by HSE06's shift. Tauc's line is fitted where α is 30,000 to 200,000 per cm, and no gap is given where it ends well below the cells' lowest transitions. The index is at 633 nm, from ε∞ in a finite field, with that spectrum's dispersion.", "check_against_measurements": {"summary": "Against measurements on dense films and bulk glasses of oxides and oxynitrides, this method's mean error, and its root-mean-square error in a change, were: density 1% low and 5% (45 cases); Young's modulus 18% low and 21% (29 cases); index 1% high and 3% (34 cases); dielectric constant κ 3% low and 37% (76 cases); Tauc gap 13% low and 23% (31 cases, and 1 with no value). Over amorphous materials of all sorts, they were 1% high and 2% for 50 bond lengths, and 1% high and 13% for 53 coordination numbers. No formation energy or thermal conductivity was compared.", "properties": {"density": {"bar": "met", "least_change_taken_as_resolved": "12%"}, "Young's modulus": {"bar": "missed, with an error in a change of 21% (23% among films), against a bar of 11% and 64% for predicting no change", "least_change_taken_as_resolved": "26%"}, "refractive index": {"bar": "missed, with an error in a change of 4.1% among films, against a bar of 3.5% and 19% for predicting no change", "least_change_taken_as_resolved": "7%"}, "dielectric constant κ": {"bar": "missed, with an error in a change of 37% (45% among films), against a bar of 15% and 90% for predicting no change", "least_change_taken_as_resolved": "57%"}, "Tauc gap": {"bar": "missed, with an error in a change of 23%, against a bar of 9% and 39% for predicting no change", "least_change_taken_as_resolved": "26%"}, "mean bond length": {"bar": "missed, with an error in a change of 2.7% among films, against a bar of 2% and 22% for predicting no change", "least_change_taken_as_resolved": "4%"}, "mean coordination number": {"bar": "missed, with an error in a change of 13% (15% among films), against a bar of 10% and 69% for predicting no change", "least_change_taken_as_resolved": "17%"}}}, "atoms_in_the_cell": {"Ba": 8, "O": 64, "Ti": 28}, "density_g_per_cm3": 4.345, "youngs_modulus_gpa": 91.702, "mean_coordination": 6.25, "mean_bond_length_angstrom": 2.198, "formation_energy_ev_per_atom": -3.354, "static_dielectric_constant": 23.065, "refractive_index": 2.203, "tauc_gap_ev": 4.15, "bulk_modulus_gpa": 84.377, "shear_modulus_gpa": 34.765, "electronic_dielectric_constant": 4.604, "hse06_gap_between_levels_at_gamma_ev": 4.17, "failures": [], "structure_from_the_learned_potential": {"cubic_cell_side_angstrom": 10.968, "positions_angstrom": {"Ba": [[3.397, 0.673, 3.477], [1.902, 10.601, 10.687], [10.299, 10.656, 2.449], [3.47, 7.743, 2.53], [7.692, 2.126, 2.563], [1.131, 9.36, 6.815], [9.314, 4.769, 5.745], [1.011, 3.587, 1.352]], "O": [[5.79, 1.265, 7.622], [9.656, 5.029, 0.18], [8.456, 9.414, 4.038], [7.381, 4.195, 0.914], [4.263, 5.057, 5.17], [6.559, 9.209, 10.727], [0.903, 1.785, 3.176], [5.171, 2.847, 2.241], [10.027, 6.676, 2.377], [0.364, 5.743, 9.017], [6.894, 9.231, 6.07], [8.854, 2.832, 9.525], [5.61, 8.286, 8.474], [4.866, 9.392, 4.637], [2.787, 3.78, 3.4], [1.048, 10.601, 4.634], [3.01, 1.689, 0.988], [6.509, 3.458, 9.279], [8.509, 7.054, 4.497], [0.48, 1.898, 9.639], [5.864, 1.079, 0.349], [4.879, 5.571, 2.483], [4.347, 10.472, 9.566], [4.322, 9.646, 0.972], [7.976, 10.742, 1.137], [9.334, 4.093, 3.098], [6.557, 8.783, 2.592], [2.06, 6.811, 7.434], [9.946, 7.436, 6.947], [0.994, 8.849, 1.691], [6.958, 6.054, 10.287], [7.199, 6.656, 6.769], [7.369, 6.386, 2.083], [8.112, 0.405, 9.492], [10.194, 10.477, 10.535], [4.86, 3.618, 7.098], [0.132, 7.883, 10.048], [0.139, 3.699, 7.46], [7.064, 0.847, 5.162], [6.81, 4.05, 5.569], [2.117, 1.99, 5.737], [8.445, 8.161, 9.199], [4.631, 7.146, 6.181], [1.515, 6.373, 0.707], [3.976, 10.135, 6.954], [5.893, 0.231, 2.929], [2.215, 0.601, 8.186], [9.347, 9.952, 6.384], [8.08, 2.159, 7.062], [2.821, 5.184, 9.35], [4.868, 7.063, 0.292], [1.896, 4.818, 5.891], [2.913, 8.218, 9.835], [4.136, 2.262, 9.493], [4.693, 2.458, 4.904], [2.598, 3.32, 7.809], [10.731, 1.122, 6.83], [9.906, 1.884, 0.982], [4.709, 4.279, 10.955], [5.447, 5.624, 8.266], [9.145, 8.509, 1.087], [9.599, 1.338, 4.542], [2.153, 7.643, 4.774], [8.676, 5.592, 8.595]], "Ti": [[8.882, 0.706, 6.049], [6.916, 6.953, 8.664], [5.724, 5.416, 6.456], [4.567, 2.349, 0.497], [2.858, 6.499, 5.818], [9.875, 6.986, 8.715], [4.41, 4.026, 9.045], [1.847, 6.734, 9.93], [9.797, 1.353, 10.306], [0.971, 2.036, 7.865], [8.454, 9.69, 10.626], [8.518, 8.302, 5.83], [8.878, 5.219, 1.855], [7.309, 1.894, 8.749], [6.191, 2.312, 6.045], [4.073, 0.573, 8.27], [6.511, 9.957, 4.13], [3.231, 3.429, 5.945], [0.58, 1.309, 4.833], [5.828, 5.598, 0.88], [8.148, 4.468, 10.132], [1.495, 4.904, 7.812], [6.082, 10.407, 1.197], [5.146, 8.858, 6.551], [4.74, 8.659, 10.3], [8.227, 7.882, 2.754], [10.955, 7.598, 1.012], [4.467, 4.041, 3.44]]}}, "structure_relaxed_by_dft": {"cubic_cell_side_angstrom": 10.979, "positions_angstrom": {"Ba": [[3.396, 0.708, 3.462], [1.909, 10.621, 10.693], [10.315, 10.66, 2.458], [3.49, 7.768, 2.54], [7.702, 2.124, 2.56], [1.115, 9.372, 6.822], [9.333, 4.772, 5.754], [1.003, 3.592, 1.358]], "O": [[5.805, 1.264, 7.627], [9.66, 5.037, 0.173], [8.46, 9.416, 4.02], [7.384, 4.2, 0.919], [4.275, 5.057, 5.182], [6.564, 9.229, 10.73], [0.882, 1.801, 3.181], [5.169, 2.847, 2.254], [10.015, 6.695, 2.374], [0.37, 5.742, 9.025], [6.894, 9.238, 6.063], [8.86, 2.821, 9.533], [5.619, 8.294, 8.484], [4.849, 9.393, 4.645], [2.793, 3.768, 3.428], [1.045, 10.625, 4.639], [3.013, 1.706, 0.985], [6.522, 3.459, 9.288], [8.528, 7.054, 4.498], [0.479, 1.89, 9.638], [5.871, 1.087, 0.358], [4.875, 5.571, 2.483], [4.352, 10.488, 9.564], [4.321, 9.668, 0.969], [7.982, 10.748, 1.146], [9.329, 4.107, 3.096], [6.548, 8.787, 2.594], [2.05, 6.828, 7.446], [9.942, 7.422, 6.96], [1.004, 8.862, 1.677], [6.973, 6.046, 10.295], [7.202, 6.682, 6.771], [7.366, 6.411, 2.067], [8.113, 0.387, 9.502], [10.201, 10.481, 10.543], [4.871, 3.618, 7.11], [0.135, 7.883, 10.054], [0.157, 3.696, 7.459], [7.073, 0.846, 5.173], [6.823, 4.061, 5.589], [2.1, 2.007, 5.757], [8.457, 8.156, 9.22], [4.628, 7.15, 6.198], [1.512, 6.374, 0.704], [3.98, 10.152, 6.962], [5.9, 0.226, 2.933], [2.222, 0.608, 8.198], [9.36, 9.942, 6.369], [8.09, 2.161, 7.07], [2.835, 5.199, 9.351], [4.884, 7.086, 0.293], [1.918, 4.821, 5.911], [2.913, 8.233, 9.858], [4.156, 2.266, 9.51], [4.703, 2.459, 4.923], [2.613, 3.321, 7.83], [10.733, 1.106, 6.846], [9.921, 1.88, 0.975], [4.729, 4.291, 10.959], [5.468, 5.625, 8.271], [9.158, 8.521, 1.08], [9.598, 1.359, 4.559], [2.142, 7.652, 4.789], [8.676, 5.587, 8.603]], "Ti": [[8.886, 0.701, 6.06], [6.911, 6.963, 8.67], [5.738, 5.416, 6.459], [4.578, 2.362, 0.497], [2.858, 6.51, 5.832], [9.883, 6.973, 8.73], [4.414, 4.027, 9.053], [1.85, 6.747, 9.938], [9.814, 1.347, 10.309], [0.976, 2.036, 7.86], [8.464, 9.689, 10.625], [8.522, 8.301, 5.841], [8.868, 5.224, 1.843], [7.321, 1.892, 8.768], [6.213, 2.304, 6.059], [4.076, 0.578, 8.267], [6.5, 9.933, 4.114], [3.248, 3.422, 5.957], [0.569, 1.321, 4.841], [5.834, 5.623, 0.881], [8.145, 4.467, 10.133], [1.512, 4.91, 7.823], [6.108, 10.423, 1.203], [5.152, 8.871, 6.554], [4.74, 8.691, 10.325], [8.26, 7.883, 2.761], [10.971, 7.604, 1.01], [4.475, 4.048, 3.451]]}}, "run_times": ["melt and quench on the learned potential PET-MAD-S 1.6 (with VASP's single points, to correct its pressure), 6 runs (100 atoms): 7,507 to 10,446 s each on 4 vCPUs (AMD EPYC).", "r²SCAN+rVV10 relaxation in VASP, 6 runs (100 atoms): 518 to 2,250 s each on 16 vCPUs (AMD EPYC).", "r²SCAN response to a field in VASP, 4 runs (100 atoms): 1,205 to 2,355 s each on 16 vCPUs (AMD EPYC, Intel Xeon).", "r²SCAN+rVV10 force constants in VASP, 4 runs (100 atoms): 703 to 1,809 s each on 16 vCPUs (AMD EPYC, Intel Xeon).", "r²SCAN+rVV10 elastic constants in VASP, 6 runs (100 atoms): 1,499 to 3,909 s each on 16 vCPUs (AMD EPYC).", "HSE06 levels in VASP, 4 runs (100 atoms): 213 to 497 s each on 16 vCPUs (AMD EPYC, Intel Xeon).", "r²SCAN optical spectrum in VASP, 4 runs (100 atoms): 784 to 1,195 s each on 16 vCPUs (AMD EPYC)."]}